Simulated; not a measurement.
{"formula": "LuFe2O4", "space_group": "R-3m", "property": "sound speeds, the Debye temperature, and rough estimates of the thermal conductivity", "method": {"name": "Christoffel's equation for sound, starting from the crystal as relaxed in AM05", "program": "VASP 6.6.1", "run_in": "AM05", "by_quantity": ["Debye temperature, longitudinal speed of sound, transverse speed of sound: AM05, from the elastic constants"], "in_general": "The elastic constants, from strained cells in the ground state's own method, give the speeds and the Debye temperature. Cahill's model gives the conductivity of a glass, and Slack's formula a rough one for the crystal, with no scattering calculated and the anharmonicity guessed from Poisson's ratio. In our test on 51 measured crystals, with r²SCAN's elastic constants, Slack's was typically off by a factor of 2.6, either way. The ground state's own program gives the stresses. Our own scripts fit the elastic constants to them, and apply the published formulas.", "caveats": ["The ground state's runs didn't search the filling of the open d or f shell, so a state of lower energy, perhaps with a gap, may have been missed."]}, "values": {"longitudinal_sound_speed_of_a_polycrystal_in_km/s": 5.77, "shear_sound_speed_of_a_polycrystal_in_km/s": 2.83, "Debye_mean_of_the_sound_speeds_in_km/s": 3.18, "highest_sound_speed_in_any_direction_in_km/s": 5.95, "lowest_sound_speed_in_any_direction_in_km/s": 2.69, "acoustic_impedance_of_a_polycrystal_in_MRayl": 40.5, "Debye_temperature_from_the_elastic_constants_in_K": 415, "least_lattice_thermal_conductivity_at_300_K_by_Cahill's_model_in_W/(m_K)": 1.05, "lattice_thermal_conductivity_at_300_K_by_Slack's_formula_in_W/(m_K)": null}, "structure": {"cell": {"a": 3.392, "c": 24.947}, "sites": [["Lu", "3a", 0, 0, 0], ["Fe", "6c", 0, 0, 0.2124], ["O", "6c", 0, 0, 0.1269], ["O", "6c", 0, 0, 0.2911]], "relaxed_in": "AM05", "starting_structure": "a calculated one from the Materials Project"}, "notes_on_the_results": {"notes": ["Sound, from the elastic constants by VASP's AM05: in a polycrystal 5.77 km/s lengthwise and 2.83 in shear, from a bulk modulus of 158 GPa, a shear modulus of 56.5 GPa and a density of 7.03 g/cm³. Its acoustic impedance is 40.5 MRayl.", "The three waves' speeds in km/s are 5.92, 2.97 and 2.79 along a; 5.35, 2.91 and 2.91 along c. Over all directions they range from 2.69 to 5.95.", "Debye temperature: 415 K, from a mean speed of 3.18 km/s, which is over the single crystal's directions and weights the slowest waves most.", "Cahill's model gives 1.05 W/(m K) at 300 K for the conductivity that its lattice would have as a glass, which is roughly the least that it could have.", "In AM05 it is a metal, whose electrons carry and scatter heat, so Slack's estimate is left out."]}, "run_times": {"this_calculation": ["The learned potential PET-OMat, finite-difference Hessian to precondition DFT's relaxation, 9 runs (14 atoms): 7 to 10 s each on 4 vCPUs (Intel Xeon), summing to 76 s.", "VASP, AM05 relaxation in a fixed cell for the elastic constants, 9 runs (14 atoms, 1,008 k-points, spin-polarised): from 1.8 h (4 steps) to 5.6 h (6 steps) on 16 vCPUs, summing to 29 h.", "Together these used 465 vCPU-hours."]}}